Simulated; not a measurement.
{"formula": "MoNiAu2", "space_group": "P4mm", "property": "Mössbauer parameters", "of": {"nucleus": "197Au"}, "method": {"name": "r²SCAN", "program": "dft", "known_error": "Those of linear gold(I) were 11 to 38% too small, and those of square-planar gold(III) up to 1.9 mm/s off, most of all where the measured one is near zero."}, "notes": ["Spin–orbit coupling is left out, which can move the gradients at and beside Au. In our tests it moved some heavy elements' by next to nothing, and Bi's in Bi₂Se₃ by over half."], "structure": {"cell": {"a": 2.766, "c": 7.92}, "sites": [["Mo", "1a", 0, 0, 0], ["Ni", "1b", 0.5, 0.5, 0.2079], ["Au", "1a", 0, 0, 0.4445], ["Au", "1b", 0.5, 0.5, 0.7324]], "relaxed_in": "r²SCAN", "starting_structure": "a calculated one from the Alexandria database"}, "values": {"sites": {"Au1": {"isomer_shift_mm_per_s": null, "quadrupole_splitting_mm_per_s": 0.98, "Vzz_1e21_V_per_m2": 9.22, "asymmetry": 0, "Vzz_axis": "along c"}, "Au2": {"isomer_shift_mm_per_s": null, "quadrupole_splitting_mm_per_s": -0.02, "Vzz_1e21_V_per_m2": -0.171, "asymmetry": 0, "Vzz_axis": "along c"}}}, "ground_state": {"method": "r²SCAN", "program": "dft", "energy_above_hull_meV_per_atom": 111, "magnetic_order": "none"}, "notes_on_the_results": {"notes": ["The parameters are for atoms at rest. Velocities are for the γ ray of 77.3 keV. The splitting has the sign of eQVzz, for the ground level's tabulated quadrupole moment Q of +547 mb (Stone, IAEA, INDC(NDS)-0833, 2021). A site's number counts its element's sites in the structure's order.", "At Au1 the isomer shift comes out as +1.02 mm/s.", "At Au2 the isomer shift comes out as +1.67 mm/s.", "By Löwdin's projections in the DFT code, Au1's d orbitals hold 9.74 electrons, and dxy + dx²−y² − (dxz + dyz)/2 − dz² is 0.00, with z along the axis of Vzz; Au2's d orbitals hold 9.65 electrons, and dxy + dx²−y² − (dxz + dyz)/2 − dz² is +0.01, with z along the axis of Vzz. These counts move charge from anions to cations, so they compare only between sites with like neighbours, and to about 0.03 electron. A positive imbalance makes Vzz more positive, but uneven p orbitals, which aren't counted, often outweigh it.", "The isomer shift is against a source in Pt, from the density at the nucleus by a straight line that is fitted to the measured shifts of 12 sites. It misses those by nearly a fifth of their range, so the shift isn't given as a value."]}, "run_times": {"this_property": ["r²SCAN single point with electric field gradients (4 atoms, 16,000 k-points): 2.5 min on 4 vCPUs (Intel Xeon).", "r²SCAN single point with electric field gradients on a coarser k-mesh as a check (4 atoms, 6,174 k-points): 80 s on 4 vCPUs (Intel Xeon).", "r²SCAN single point (4 atoms, 3,468 k-points): 25 s on 4 vCPUs (AMD EPYC).", "Together these used 17 vCPU-minutes."]}}